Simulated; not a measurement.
{"series": "Core levels after adsorption of single atoms on hydroxylated monoclinic HfO₂(-111), with 2.3 terminal OH and 2.3 bridging OH per nm²", "what_changes": "the element", "about": "These values are gathered from the members' own records, and the series may have further members that aren't given here. A pair of members is compared in the methods that have both. The methods disagree on it if two put it in opposite orders, each by more than any stated margin, and it's otherwise too close to tell if one is within that margin. Signs are counted likewise. A percentage is null where the mean size is within the margin. Agreement between methods doesn't show that they're right.", "quantities": [{"quantity": "shift from the substrate's own line, of a surface atom that the species has changed, in eV", "methods_and_checks": ["Plane-wave PAW DFT in VASP 6.6.1, as the difference of total energies with and without a core hole, corrected on a surface for the hole's periodic images. Each functional takes the same structure, which r²SCAN+rVV10 in our DFT code relaxed, mostly from a learned potential's proposal. Each element's binding energies are tied to one measured line, so the functionals' agreement on their size shows little, and it's their changes between members that test them. The runs have a frozen core, and on our test molecules r²SCAN's 2p shifts of Al, Si, P and S were on average 6 to 7% larger than all-electron PySCF's, by up to 0.6 eV, and some metals' were off by as large a share or more. A small shift whose initial- and final-state parts nearly cancel can be off by a larger one. A member with unlike atoms of an element gives the sort that its note names. Unless the quantity names an element, that atom can be of another element from one member to the next, as the one that binds comes first. Outside metals each face has its own zero, its vacuum level, so a change of binding energy between faces includes that of their potentials, and spectra wouldn't show it as it stands. Members can differ in their site and coverage, and their own records have the known errors."], "members": [{"member": "O", "note": "4f7/2 of surface Hf bonded to 6 O, and to O of the species; its sort is unchecked against measurements", "r²SCAN": 0.06, "HSE06": 0.08, "PBEsol": 0.05}, {"member": "S", "note": "4f7/2 of surface Hf bonded to 5 O, and to S of the species; its sort is unchecked against measurements", "r²SCAN": -0.02, "HSE06": 0.02, "PBEsol": -0.02}], "agreement": {"margin": 0.1, "all methods": {"on_each_member's_sign": {"agree": 0, "disagree": 0, "too_close_to_tell": 2}, "on_each_pair's_order": {"agree": 0, "disagree": 0, "too_close_to_tell": 1}}, "HSE06 against r²SCAN": {"on_each_member's_sign": {"agree": 0, "disagree": 0, "too_close_to_tell": 2}, "on_each_pair's_order": {"agree": 0, "disagree": 0, "too_close_to_tell": 1}, "mean_difference": 0.03, "mean_absolute_difference_as_percent_of_the_mean_size": null, "mean_absolute_difference_in_changes_between_members_as_percent_of_their_mean_size": null}, "PBEsol against r²SCAN": {"on_each_member's_sign": {"agree": 0, "disagree": 0, "too_close_to_tell": 2}, "on_each_pair's_order": {"agree": 0, "disagree": 0, "too_close_to_tell": 1}, "mean_difference": -0.005, "mean_absolute_difference_as_percent_of_the_mean_size": null, "mean_absolute_difference_in_changes_between_members_as_percent_of_their_mean_size": null}}}]}